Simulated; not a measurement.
{"title": "H₃PO₄ breaking the Si–O back bond of (*O)₂Si(OH)₂, on α-quartz SiO₂(0001) with 9.7 geminal silanols per nm²", "sort": "cleavage of a back bond", "process": "chemical etching, by neutral molecules or atoms in a vacuum, with no ions, light or solvent", "equation": "(*O)₂Si(OH)₂ + H₃PO₄(g) → (*O)Si(OH)₂(OPO(OH)₂) + *OH", "notation": "A star marks an atom that is bound to the rest of the solid, a dot a dangling bond, and (g) one molecule or atom in the gas.", "surface": "α-quartz SiO₂(0001) with 9.7 geminal silanols per nm².", "molecules": ["H₃PO₄, phosphoric acid"], "series": [{"series": "A molecule breaks one of a surface atom's bonds (the proton's relay: none; the surface: α-quartz SiO₂(0001) with 9.7 geminal silanols per nm²; the site: 1; the bond: to *O (a back bond); the atom's end groups: (OH)₂; the atom's bonds to the solid: 2)", "what_changes": "the etchant", "here": "H₃PO₄"}, {"series": "A molecule breaks one of a surface atom's bonds (the etchant: H₃PO₄; the proton's relay: none; the surface: α-quartz SiO₂(0001) with 9.7 geminal silanols per nm²; the site: 1; the atom's end groups at first: (OH)₂; the kind of bond: one to the solid; the earlier steps' gas: H₂O)", "what_changes": "the number of earlier steps on that atom", "here": "0, (*O)₂Si(OH)₂, bond to *O (a back bond)"}], "method": {"slab": "The slab was cut from the bulk crystal, with five planes of Si. Its lowest layers are held at the bulk's places, and their cut bonds are capped with OH. Its top was annealed with the learned potential PET-MAD-S 1.6, and r²SCAN+rVV10 then chose among several forms. For this record DFT relaxed all but the 56 held atoms of the slab's 147 (Si₃₅H₂₈O₈₄), in a periodic cell of 12.88 by 12.88 Å at 120° (1.44 nm²) that is 27.5 Å high. The cell's sides and the held atoms' places were set beforehand, with our DFT code, another plane-wave PAW code.", "dft": "Plane-wave PAW DFT in VASP 6.6.1, with a cutoff of 500 eV, the Γ point alone, Gaussian smearing of 0.01 eV and a dipole correction. Each gas is one molecule in a box, at the same cutoff. The PAW datasets are VASP's H_GW, O_GW_new, P_h and Si, whose projectors are applied in real space on slabs. Structures were converged on r²SCAN+rVV10's own forces, to 0.03 eV/Å unless a doubt says otherwise, by our optimiser, in which a learned potential only chooses the next point. A few later relaxations took BFGS steps instead. Each energy is then a single point from a fresh start, with its total moment held at a whole number. Where a closed shell on a slab had orbitals that polarise easily, or a narrow gap, a start with opposed moments was tried too, and a triplet if that won, if the gap was narrow or, in r²SCAN+rVV10, if one atom had filled and empty levels close together. A molecule with a small gap was tried at other total moments. Other methods began from r²SCAN+rVV10's moments, and on a slab kept an open shell's total. The lowest state is given, and that search can miss a lower one. The values in HSE06-D3(BJ), rev-vdW-DF2 and RPBE are such single points on r²SCAN+rVV10's structures, and not those methods' own minima or saddles. RPBE has no dispersion term, so can put a state that dispersion binds, as it does a large adsorbed molecule, far too high. Short launches in RPBE start each run, seed its spins, and print the charges of r²SCAN+rVV10's orbitals, which they then hold still. Their energies and forces, of which VASP can warn, aren't used. HSE06's exact exchange is on VASP's coarser grid (PRECFOCK = Fast), which by an estimate puts about 1% of such cases off by 0.02 to 0.05 eV, or over 10% of a small value.", "search": "Paths were searched with the potential PET-MAD (PET-MAD-S 1.6, learned from r²SCAN without spin), with D3(BJ) added. From 2 choices of reacting atoms it relaxed 158 poses with the bonds half made, tried to climb from 14 of them to saddles, and drove the bonds from 16 other starts, and found 18 paths, repeats included. 5 of the lowest paths were then tried in DFT. The record gives one that runs downhill from the gas if there is one, and otherwise the lowest, preferring those without side reactions. Each saddle has a negative curvature in DFT, and was followed down on both sides. A lower path, or another reaction altogether, may exist. Any barrier between the gas and the path's start wasn't searched for in DFT. Beside those counts, a second search from 29 new starts, with another learned potential, offered DFT two further paths. The path that is given came from it. The lowest product was also sought by a second search, from new starts.", "clusters": "A value “on a cluster” is the slab's in HSE06-D3(BJ), plus the named method's less HSE06-D3(BJ)'s on H9O8PSi2, which is cut from each structure around the reacting atoms, with H on its 4 cut bonds. A gas is its own cluster. Those runs are PySCF's, all-electron and scalar-relativistic (X2C), with density fitting and no counterpoise correction. The functionals are in x2c-TZVPPall with added diffuse functions, and the VV10 and rVV10 terms are evaluated on densities that were converged without them. CCSD(T) is on restricted Hartree–Fock orbitals in x2c-TZVPPall, with a frozen core, and without the empty natural orbitals that MP2 and HSE06 hardly fill. MP2 adds those orbitals and the step to x2c-QZVPPall with diffuse functions, without extrapolating. Whatever the cluster leaves out, such as most of a molecule's binding by dispersion, stays the hybrid's. As a test of the cut, the change from r²SCAN+rVV10 to HSE06-D3(BJ) in the barrier differs by 0.11 eV between cluster and slab, or 6% of that value. In six steps of deposition, ωB97M-V's values on a cluster lay a mean 0.07 eV (6%) from its values on the whole slab in our DFT code, mostly binding more, and 0.19 eV (25%) for one adsorption.", "zero_point_terms": "They are harmonic, from the vibrations of 16 atoms at and around the reacting bonds, with all the others held. DFT's are from central differences of 0.03 Å, which soften the turning of an X–H, so that a free H₂'s or HF's reads up to about 200i cm⁻¹. "}, "known_errors": ["Where 17 saddles from the same search were set against experiments, mostly for small molecules on silicon and metals, r²SCAN+rVV10's energy from the gas was off by 0.38 eV on average (70% of their mean size), and too low in 16. Against seven measured activation energies of eliminations from silanes, halodisilanes and germanes in the gas, r²SCAN+rVV10 with zero-point terms was off by 0.18 eV on average (8%), and missed our mark on the changes between like reactions (0.28 eV off, or about 100% of their mean size). On those molecules ωB97M-V (7%) and CCSD(T) (5%) met our marks. The highest step of one atom's removal didn't predict the measured activation energies of eight whole etches of Si and SiO₂, and missed our mark. Three of those, all by halogens or their atoms, had a stage for which no path to a stable product was found, and the other five were off by 0.8 eV on average (about 80%). These checks, and any counts of repeated searches, are from calculations in our DFT code, another code. The quickest 26 of 28 steps that were searched afresh in both codes had the same sort of outcome, though in one a search found only a part of the path. Their r²SCAN+rVV10 barriers and other energies differed by a mean 0.018 eV (under 2%), and by at most 0.05 eV but for two reaction energies (0.13 and 0.28 eV), whose searches probably found different products. The other 2 weren't compared.", "In a random 44 steps with a whole barrier, a harder search from another seed moved that by a mean 0.04 eV (3%), and lowered no highest saddle by over 0.05 eV, but in two it found only a barrier 0.3 or 0.5 eV (5 or 48%) higher. Of eight with a partial or stray path, it lowered one by 1.05 eV (75% of those barriers' mean). Of 11 with no barrier, it gave a saddle in one. ", "Energies are electronic ones, extrapolated to no smearing, with no zero-point, thermal or entropy terms and no spin–orbit coupling. They hold for this slab and coverage, and the slab's size wasn't varied for this case."], "reacting_bonds": {"mechanism_searched": "The reacting Si atom gains OPO(OH)₂, and the O atom from which it parts gains H.", "site_and_mechanism": "directly", "bonds_to_form": ["Si85–O149", "O78–H153"], "bonds_to_break": ["O150–H153", "Si85–O78"]}, "outcome": "One saddle was found on the path.", "values": [{"quantity": "barrier", "definition": "The energy of the saddle less that of the adsorbed complex. The path itself starts 0.34 eV above the latter, and no barrier between those two was calculated.", "eV": {"r²SCAN+rVV10": 1.8, "CCSD(T) on a cluster": 1.99, "HSE06-D3(BJ)": 1.95, "rev-vdW-DF2": 1.86, "RPBE": 2.36, "ωB97M-V on a cluster": 1.93}, "agreement": "The slab's 3 methods with dispersion span 0.15 eV, or 8% of r²SCAN+rVV10's value.", "zero_point_term_to_add_eV": {"r²SCAN+rVV10": 0.01}}, {"quantity": "saddle's energy from the gas", "definition": "The energy of the saddle less that of the reactants apart. It's negative where the saddle lies below the gas's level.", "eV": {"r²SCAN+rVV10": 0.77, "CCSD(T) on a cluster": 0.99, "HSE06-D3(BJ)": 0.92, "rev-vdW-DF2": 0.9, "RPBE": 2.0, "ωB97M-V on a cluster": 0.93}, "agreement": "The slab's 3 methods with dispersion agree on the sign, and span 0.15 eV, or 19% of r²SCAN+rVV10's value. RPBE, without dispersion, has the same sign as r²SCAN+rVV10.", "zero_point_term_to_add_eV": {"r²SCAN+rVV10": 0.06}}, {"quantity": "reverse barrier", "definition": "The energy of the saddle less that of the path's end.", "eV": {"r²SCAN+rVV10": 0.75, "CCSD(T) on a cluster": 0.88, "HSE06-D3(BJ)": 0.85, "rev-vdW-DF2": 0.77, "RPBE": 0.91, "ωB97M-V on a cluster": 0.82}, "agreement": "The slab's 3 methods with dispersion span 0.10 eV, or 13% of r²SCAN+rVV10's value.", "zero_point_term_to_add_eV": {"r²SCAN+rVV10": -0.02}}, {"quantity": "adsorption energy", "definition": "The energy of the adsorbed complex less that of the reactants apart. It's negative where the gas binds, before it reacts. Only places near the reacting sites were searched.", "eV": {"r²SCAN+rVV10": -1.04, "CCSD(T) on a cluster": -1.0, "HSE06-D3(BJ)": -1.03, "rev-vdW-DF2": -0.96, "RPBE": -0.37, "ωB97M-V on a cluster": -1.0}, "agreement": "The slab's 3 methods with dispersion agree on the sign, and span 0.08 eV, or 8% of r²SCAN+rVV10's value. RPBE, without dispersion, has the same sign as r²SCAN+rVV10.", "zero_point_term_to_add_eV": {"r²SCAN+rVV10": 0.05}}, {"quantity": "reaction energy", "definition": "The energy of the path's end less that of the reactants apart. It's negative where the step releases energy. The product is the minimum in which this path ends, and may not be the lowest.", "eV": {"r²SCAN+rVV10": 0.01, "CCSD(T) on a cluster": 0.11, "HSE06-D3(BJ)": 0.07, "rev-vdW-DF2": 0.14, "RPBE": 1.09, "ωB97M-V on a cluster": 0.11}, "agreement": "The slab's 3 methods with dispersion agree on the sign, and span 0.13 eV.", "zero_point_term_to_add_eV": {"r²SCAN+rVV10": 0.08}}, {"quantity": "reaction energy to the lowest product found", "definition": "The same equation's energy, to the lowest product found, which was built from another form of it by exchanging the places of unlike groups on one or two atoms, and relaxed by DFT. No path to that product was calculated. This case's series take this value. Its route or site: directly. In it O77 is bonded to H153 and Si70; Si85 is bonded to O78, O120, O140 and O149; O149 is bonded to P148 and Si85; O150 is bonded to P148; H153 is bonded to O77.", "eV": {"r²SCAN+rVV10": -0.63, "HSE06-D3(BJ)": -0.53, "rev-vdW-DF2": -0.47, "RPBE": 0.43}, "agreement": "The slab's 3 methods with dispersion agree on the sign, and span 0.16 eV, or 25% of r²SCAN+rVV10's value. RPBE, without dispersion, has the opposite sign to r²SCAN+rVV10."}], "rate_constants": {"about": "log₁₀ of rates in s⁻¹ over one saddle at one site, by harmonic transition-state theory. Each takes its method's energies, and r²SCAN+rVV10's quantum vibrations of the atoms that the zero-point terms cover, with those under 50 cm⁻¹ raised to that. The spread is that of the methods with dispersion. It isn't the whole error, since tunnelling, other paths, anharmonic motion and the other atoms' entropy are left out. None is given where a barrier is too low for the theory, or from a molecule that the method binds by under 3kT. They haven't been checked against measurements, and aren't rates of growth or etching.", "tables": [{"of": "From the gas over the saddle. It's for a free site and an ideal gas at 1 Torr, and holds while adsorbed molecules mostly desorb again. None is given where they would mostly fill the site.", "rates": [{"celsius": 250, "log10_per_second": {"r²SCAN+rVV10": -8.9, "CCSD(T) on a cluster": -11.1, "HSE06-D3(BJ)": -10.4, "rev-vdW-DF2": -10.3, "RPBE": -20.8, "ωB97M-V on a cluster": -10.5}, "spread_in_decades": 2.2}, {"celsius": 600, "log10_per_second": {"r²SCAN+rVV10": -5.7, "CCSD(T) on a cluster": -7.0, "HSE06-D3(BJ)": -6.6, "rev-vdW-DF2": -6.5, "RPBE": -12.8, "ωB97M-V on a cluster": -6.7}, "spread_in_decades": 1.3}]}, {"of": "From the adsorbed complex over the saddle. The molecule can desorb instead, so this doesn't rank gases by how readily they react.", "rates": [{"celsius": 25, "log10_per_second": {"r²SCAN+rVV10": -19.1, "CCSD(T) on a cluster": -22.4, "HSE06-D3(BJ)": -21.7, "rev-vdW-DF2": -20.1, "RPBE": -28.6, "ωB97M-V on a cluster": -21.4}, "spread_in_decades": 3.3}, {"celsius": 250, "log10_per_second": {"r²SCAN+rVV10": -6.1, "CCSD(T) on a cluster": -8.0, "HSE06-D3(BJ)": -7.5, "rev-vdW-DF2": -6.6, "RPBE": -11.5, "ωB97M-V on a cluster": -7.4}, "spread_in_decades": 1.9}, {"celsius": 600, "log10_per_second": {"r²SCAN+rVV10": 0.8, "CCSD(T) on a cluster": -0.3, "HSE06-D3(BJ)": 0.0, "rev-vdW-DF2": 0.5, "RPBE": -2.4, "ωB97M-V on a cluster": 0.1}, "spread_in_decades": 1.1}]}, {"of": "Backwards from the path's end over the saddle.", "rates": [{"celsius": 25, "log10_per_second": {"r²SCAN+rVV10": -0.2, "CCSD(T) on a cluster": -2.3, "HSE06-D3(BJ)": -1.7, "rev-vdW-DF2": -0.4, "RPBE": -2.8, "ωB97M-V on a cluster": -1.3}, "spread_in_decades": 2.1}, {"celsius": 250, "log10_per_second": {"r²SCAN+rVV10": 5.3, "CCSD(T) on a cluster": 4.1, "HSE06-D3(BJ)": 4.4, "rev-vdW-DF2": 5.1, "RPBE": 3.7, "ωB97M-V on a cluster": 4.6}, "spread_in_decades": 1.2}, {"celsius": 600, "log10_per_second": {"r²SCAN+rVV10": 8.2, "CCSD(T) on a cluster": 7.4, "HSE06-D3(BJ)": 7.6, "rev-vdW-DF2": 8.1, "RPBE": 7.3, "ωB97M-V on a cluster": 7.8}, "spread_in_decades": 0.8}]}]}, "states": {"about": "All of these are r²SCAN+rVV10's, unless a key names another method. An atom's number is its place in the cell, and a bonded neighbour is any atom within about 1.3 times the sum of the covalent radii, which at a saddle can be a mere contact. Energies count from the surface before the step, with any arriving gas far away. An imaginary wavenumber is from DFT's curvature along a direction that the optimiser's model gave, so its size is roughly a lower limit. Stiff vibrations are the harmonic ones above 1300 cm⁻¹, of the atoms around the reacting bonds alone. A slab's gap and edges are those of the whole thin slab at its k-points, surface states and underside included, so they aren't the material's own. Where a molecule has no bound empty level, its LUMO is a state of its box. The dipole is the whole cell's, and is positive where its positive end is on top. Bader's charges are from VASP's smooth valence density, in basins that critic2 found, and in tests lay up to 0.23 e from those of our DFT code (about 6% of Si's, and 10% of H's). ", "in_order": [{"state": "the surface before the step", "is": "a minimum", "lengths_Å": {"Si85–O78": 1.62}, "stiff_vibrations_per_cm": [3423, 3573], "bonded_neighbours_Å": {"O78": "Si66 1.62, Si85 1.62", "Si85": "O140 1.62, O78 1.62, O77 1.62, O120 1.64"}, "bader_charges_e": {"O78": -1.63, "Si85": 3.23}, "gap_eV": {"r²SCAN+rVV10": 6.46, "HSE06-D3(BJ)": 7.64}, "band_edges_from_the_vacuum_eV": {"r²SCAN+rVV10": {"highest_filled": -8.38, "lowest_empty": -1.92}, "HSE06-D3(BJ)": {"highest_filled": -9.3, "lowest_empty": -1.66}}, "dipole_e_Å": -0.07, "angles_deg": {"Si85–O78–Si66": 138}}, {"state": "the arriving gas", "is": "a molecule of PH₃O₄", "lengths_Å": {"O150–H153": 0.96}, "stiff_vibrations_per_cm": [1322, 3795, 3797, 3801], "bonded_neighbours_Å": {"O149": "P148 1.46", "O150": "H153 0.96, P148 1.58", "H153": "O150 0.96"}, "bader_charges_e": {"O149": -1.48, "O150": -1.4, "H153": 0.66}, "homo_lumo_gap_eV": {"r²SCAN+rVV10": 6.86, "HSE06-D3(BJ)": 7.53}}, {"state": "the adsorbed complex", "is": "a minimum off the path, the lowest that was found with the gas whole, which may lie at another site", "energy_eV": -1.04, "lengths_Å": {"O150–H153": 0.99, "O149–H127": 1.61, "H153–O138": 1.72}, "stiff_vibrations_per_cm": [3072, 3310, 3413, 3455, 3788], "bonded_neighbours_Å": {"H127": "O120 1.00", "O138": "H145 0.97, Si90 1.62", "O149": "P148 1.47", "O150": "H153 0.99, P148 1.57", "H153": "O150 0.99"}, "bader_charges_e": {"H127": 0.7, "O138": -1.51, "O149": -1.48, "O150": -1.47, "H153": 0.71, "sum over the atoms from the gas": -0.02}, "gap_eV": {"r²SCAN+rVV10": 5.84, "HSE06-D3(BJ)": 7.01}, "dipole_e_Å": 0.05}, {"state": "the path's start", "is": "a minimum", "energy_eV": -0.7, "lengths_Å": {"Si85–O149": 3.46, "O78–H153": 1.77, "O150–H153": 0.99, "Si85–O78": 1.64}}, {"state": "the saddle", "is": "a saddle", "energy_eV": 0.77, "lengths_Å": {"Si85–O149": 1.72, "O78–H153": 0.98, "O150–H153": 1.91, "Si85–O78": 2.53}, "angles_deg": {"O78–Si85–O149": 69, "O150–H153–O78": 171, "Si85–O78–H153": 96}, "stiff_vibrations_per_cm": [1353, 2816, 3150, 3478, 3569, 3777], "bonded_neighbours_Å": {"O78": "H153 0.98, Si66 1.64", "Si85": "O140 1.60, O120 1.64, O77 1.66, O149 1.72", "O149": "P148 1.56, Si85 1.72", "O150": "P148 1.47", "H153": "O78 0.98"}, "bader_charges_e": {"O78": -1.48, "Si85": 3.21, "O149": -1.58, "O150": -1.49, "H153": 0.67, "sum over the atoms from the gas": -0.17}, "gap_eV": {"r²SCAN+rVV10": 6.35, "HSE06-D3(BJ)": 7.44}, "dipole_e_Å": 0.46}, {"state": "the path's end", "is": "a minimum", "energy_eV": 0.01, "lengths_Å": {"Si85–O149": 1.67, "O78–H153": 0.98, "O150–H153": 3.03, "Si85–O78": 3.17}, "stiff_vibrations_per_cm": [1322, 3178, 3212, 3362, 3406, 3606], "bonded_neighbours_Å": {"O78": "H153 0.98, Si66 1.63", "Si85": "O120 1.61, O140 1.62, O77 1.63, O149 1.67", "O149": "P148 1.59, Si85 1.67", "O150": "P148 1.46", "H153": "O78 0.98"}, "bader_charges_e": {"O78": -1.5, "Si85": 3.22, "O149": -1.58, "O150": -1.47, "H153": 0.68, "sum over the atoms from the gas": -0.13}, "gap_eV": {"r²SCAN+rVV10": 6.26, "HSE06-D3(BJ)": 7.44}, "dipole_e_Å": -0.14}]}, "structures": {"about": "Positions in Å of the reacting groups and the atoms that hold them, with the vacuum along +z. The minima and saddles are r²SCAN+rVV10's. The slab is periodic in its plane, so two bonded atoms may be printed a cell apart.", "the path's start": "Si66 4.16 1.00 12.57; O77 1.47 -1.00 12.86; O78 3.62 0.13 13.87; Si85 2.33 -0.82 14.20; O120 1.41 0.00 15.31; O140 2.82 -2.25 14.75; P148 3.95 -0.13 17.44; O149 4.34 -1.48 16.95; O150 4.30 1.00 16.39; O151 4.65 0.33 18.76; O152 2.45 0.03 17.82; H153 4.08 0.74 15.46; H154 5.50 -0.11 18.90; H155 1.88 0.02 17.00", "the saddle": "Si66 4.20 1.06 12.49; O77 1.45 -0.96 13.28; O78 3.85 0.12 13.78; Si85 2.03 -1.31 14.80; O120 0.79 -0.88 15.79; O140 2.55 -2.80 14.56; P148 3.37 0.35 16.94; O149 3.19 -0.87 15.98; O150 4.26 1.35 16.35; O151 4.01 -0.21 18.26; O152 1.92 0.84 17.29; H153 4.06 0.60 14.61; H154 3.42 -0.76 18.79; H155 1.26 0.24 16.80", "the path's end": "Si66 4.27 1.03 12.41; O77 1.29 -1.06 13.50; O78 4.18 -0.10 13.57; Si85 1.61 -1.17 15.09; O120 0.37 -1.11 16.11; O140 2.67 -2.31 15.51; P148 3.01 0.60 16.93; O149 2.52 0.18 15.47; O150 4.00 1.67 16.91; O151 3.48 -0.73 17.60; O152 1.70 1.07 17.67; H153 3.59 0.15 14.32; H154 3.39 -1.51 17.01; H155 0.98 0.41 17.57"}, "run_times": ["search for the lowest product with the learned potential PET-MAD and D3(BJ) (155 atoms): 1,219 s on 16 vCPUs (AMD EPYC).", "search for the step's paths with the learned potential PET-MAD and D3(BJ) (155 atoms): 8,398 s on 16 vCPUs (AMD EPYC).", "starts for a second search with the learned potential PET-MAD and D3(BJ) (155 atoms): 566 s on 8 vCPUs (AMD EPYC).", "searches for saddles and their ends with a learned potential, and not DFT (155 atoms): 186 s on one shared H100.", "single points on a second search's paths with the learned potential PET-MAD and D3(BJ) (155 atoms): 358 s on 4 vCPUs (AMD EPYC).", "first guesses at the step's saddles with the learned potential PET-MAD and D3(BJ) (155 atoms): 793 s on 16 vCPUs (AMD EPYC).", "relaxations with a learned potential, and not DFT (155 atoms): 88 s on one shared H100.", "checks of the proposed structures with the learned potential PET-MAD and D3(BJ) (155 atoms): 18 s on 8 vCPUs (AMD EPYC).", "single points of a molecule or a capped cluster in HSE06-D3(BJ), ωB97M-V, r²SCAN+rVV10, in a triple-zeta basis, in PySCF, 2 runs (8 to 12 atoms): 47 to 54 s each on 8 vCPUs (AMD EPYC).", "CCSD(T) of a molecule or a capped cluster in a triple-zeta basis, with MP2 in a quadruple-zeta one, in PySCF, 2 runs (8 to 12 atoms): 45 to 116 s each on 8 vCPUs (AMD EPYC).", "single points of a molecule or a capped cluster in HSE06-D3(BJ), ωB97M-V, r²SCAN+rVV10, in a triple-zeta basis, in PySCF, 3 runs (20 atoms): 113 to 129 s each on 16 vCPUs (AMD EPYC, Intel Xeon).", "CCSD(T) of a molecule or a capped cluster in a triple-zeta basis, with MP2 in a quadruple-zeta one, in PySCF, 3 runs (20 atoms): 1,614 to 2,278 s each on 16 vCPUs (AMD EPYC)."]}